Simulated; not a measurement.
{"formula": "Sr8As5Te", "space_group": "I-4", "property": "plasma frequency and Fermi velocity", "method": {"name": "r²SCAN+rVV10", "program": "The DFT code and BoltzTraP2 26.3.1", "known_error": "In our tests on 28 metals, its plasma frequencies missed the measured ones by 13% in the median and were mostly too high, most of all in the magnets Fe and FeSn, at 1.7 and 2.6 times the measured."}, "notes": ["BoltzTraP2 interpolated the bands from 75 irreducible k-points. The sums over the Fermi surface are at 300 K, without spin–orbit coupling. The plasma frequency is Drude's, unscreened. All electrons are taken to have one mean free path λ, which isn't calculated. Correlations that make electrons heavier are left out."], "structure": {"cell": {"a": 9.517, "c": 9.455}, "sites": [["Sr", "8g", 0.0689, 0.3152, 0.9384], ["Sr", "8g", 0.0731, 0.1706, 0.3076], ["As", "2a", 0, 0, 0], ["As", "8g", 0.1281, 0.249, 0.6229], ["Te", "2c", 0, 0.5, 0.25]], "relaxed_in": "r²SCAN+rVV10", "starting_structure": "a calculated one from the Alexandria database"}, "values": {"plasma_frequency_eV": 1.45, "rms_fermi_velocity_1e5_m_per_s": 2.12, "resistivity_times_mean_free_path_1e-16_ohm_m2": 53.9, "lowest_plasma_frequency_eV": 1.45, "highest_plasma_frequency_eV": 1.46, "resistivity_times_mean_free_path_along_best_axis_1e-16_ohm_m2": 52.3, "resistivity_times_mean_free_path_along_worst_axis_1e-16_ohm_m2": 54.8}, "ground_state": {"method": "r²SCAN+rVV10", "program": "dft", "energy_above_hull_meV_per_atom": 10, "magnetic_order": "none"}, "notes_on_the_results": {"notes": ["The plasma frequency is 1.45 eV in the ab plane and 1.46 along c, with a root mean square of 1.45. On their own k-mesh, these sums have 0.55 states per eV and atom at the Fermi level.", "The resistivity times λ is 54.8 × 10⁻¹⁶ Ω m² in the ab plane and 52.3 along c, with a harmonic mean of 53.9.", "The remaining notes are on the crystal's structure and ground state.", "The ground state's Fermi level lies about 0.4 eV below a gap of about 1.9 eV, with 1 hole between them for every 14 atoms."]}, "run_times": {"this_property": ["r²SCAN+rVV10 single point with band energies, 3 runs (14 atoms, 96 k-points): from 16 s (bands at 32 k-points) to 60 s (bands at 320 k-points) on 16 vCPUs (AMD EPYC), summing to 1.7 min.", "BoltzTraP2, band interpolation and Boltzmann transport, 2 runs (14 atoms, 5 bands): 2 s (32 irreducible k-points) and 2 s (75 irreducible k-points) on 4 vCPUs (Intel Xeon).", "Together these used 27 vCPU-minutes."]}}